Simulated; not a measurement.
{"formula": "MgCoO(PO4)", "space_group": "P-1", "property": "band gap and magnetic moments under pressure", "method": {"name": "r²SCAN+U (U = 2.3 eV on Co), from cells of slightly less and more volume with the shape and atoms relaxed, at 0 K", "program": "dft", "known_error": "In our tests of r²SCAN on nine mostly stiff crystals without moments, the gap's dE/d ln V was on average 1.0 eV from the measured one and its dE/dP 7 meV per GPa, though a soft crystal's error per GPa can be many times that, and those tests say nothing of a magnet's slopes."}, "notes": ["The remaining notes are on the crystal's structure and ground state.", "In our tests on oxides, the gap in r²SCAN with a U missed measured ones by 0.5 eV on average, and was about as often too wide as too narrow.", "r²SCAN+U can choose the wrong magnetic order, or give one to a crystal that really has none."], "structure": {"cell": {"a": 5.253, "b": 5.473, "c": 6.73, "alpha": 106.04, "beta": 106.29, "gamma": 97.57}, "sites": [["Mg", "2i", 0.2485, 0.6224, 0.2336], ["Co", "1a", 0, 0, 0], ["Co", "1b", 0, 0, 0.5], ["P", "2i", 0.3301, 0.6104, 0.7439], ["O", "2i", 0.0891, 0.9346, 0.2536], ["O", "2i", 0.1396, 0.6445, 0.8865], ["O", "2i", 0.2363, 0.7229, 0.5579], ["O", "2i", 0.3327, 0.3185, 0.6534], ["O", "2i", 0.3704, 0.2726, 0.1142]], "relaxed_in": "r²SCAN+U (U = 2.3 eV on Co)", "starting_structure": "a calculated one from the Alexandria database"}, "values": {"gap_slope_with_pressure_meV_per_GPa": -12.3, "gap_slope_with_log_volume_eV": 1.56, "least_direct_gap_slope_with_log_volume_eV": 1.95, "log_moment_slope_with_log_volume": 0.08, "hydrostatic_bulk_modulus_GPa": 127}, "ground_state": {"method": "r²SCAN+U", "program": "dft", "energy_above_hull_meV_per_atom": 61, "band_gap_eV": 1.59, "magnetic_order": "ferrimagnetic", "kind_of_order_is_decided_in_this_method": false}, "notes_on_the_results": {"notes": ["With 2% less and more volume (steps of 0.02 in ln V), and the shape and atoms relaxed, in the same magnetic order, the pressure changes by +2.64 and −2.44 GPa, which is a bulk modulus of 127 GPa. Each 1% of volume changes a by 0.29%, b by 0.39% and c by 0.28%, and the angles too.", "The r²SCAN+U gap changes by −34 meV when squeezed and by +29 meV when stretched, so dE/d ln V is 1.56 eV and dE/dP is −12.3 meV per GPa.", "The least direct gap changes by −41 meV when squeezed and by +37 meV when stretched, so its dE/d ln V is 1.95 eV and its dE/dP is −15.3 meV per GPa.", "The integral of the spin density's size, which is 0.43 μB per atom, changes by −0.17% when squeezed and by +0.15% when stretched, so d ln m/d ln V is 0.08.", "The remaining notes are on the crystal's structure and ground state.", "Its opposed Co moments are equal, as in an antiferromagnet, and it counts as ferrimagnetic only because no symmetry relates their sites."]}, "run_times": {"this_property": ["r²SCAN+U relaxation in a fixed cell, 9 runs (16 atoms, 245 k-points, spin-polarised): from 34 s (2 steps) to 68 s (6 steps) on 16 vCPUs (AMD EPYC), summing to 8.3 min.", "r²SCAN+U single point with band energies, 3 runs (16 atoms, 245 k-points, bands at 110 k-points, spin-polarised): 27 to 32 s each on 16 vCPUs (AMD EPYC), summing to 90 s.", "Together these used 2.6 vCPU-hours."]}}